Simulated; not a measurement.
{"formula": "TaCoAs", "space_group": "Pnma", "property": "plasma frequency and Fermi velocity", "method": {"name": "r²SCAN", "program": "The DFT code and BoltzTraP2 26.3.1", "known_error": "In our tests on 28 metals, its plasma frequencies missed the measured ones by 13% in the median and were mostly too high, most of all in the magnets Fe and FeSn, at 1.7 and 2.6 times the measured."}, "notes": ["BoltzTraP2 interpolated the bands from 216 irreducible k-points. The sums over the Fermi surface are at 300 K, without spin–orbit coupling. The plasma frequency is Drude's, unscreened. All electrons are taken to have one mean free path λ, which isn't calculated. Correlations that make electrons heavier are left out.", "These are the figures of the magnetic order that is given, and can change much with that order.", "The remaining notes are on the crystal's structure and ground state.", "r²SCAN puts the magnetic metals Cr, Fe and Co too low in energy beside many of their compounds, so one that has been made can seem unstable, most of all where that element is among its competing phases.", "r²SCAN can give a metal moments that are too large, or that the real one lacks, and can choose the wrong order."], "structure": {"cell": {"a": 6.269, "b": 3.695, "c": 7.139}, "sites": [["Ta", "4c", 0.0202, 0.25, 0.169], ["Co", "4c", 0.1476, 0.25, 0.5675], ["As", "4c", 0.281, 0.25, 0.878]], "relaxed_in": "r²SCAN", "starting_structure": "a calculated one from the Materials Project"}, "values": {"plasma_frequency_eV": 2.55, "rms_fermi_velocity_1e5_m_per_s": 3.06, "resistivity_times_mean_free_path_1e-16_ohm_m2": 25.2, "lowest_plasma_frequency_eV": 2.52, "highest_plasma_frequency_eV": 2.56, "resistivity_times_mean_free_path_along_best_axis_1e-16_ohm_m2": 22.1, "resistivity_times_mean_free_path_along_worst_axis_1e-16_ohm_m2": 29.4, "spin_polarisation_of_current_percent": 46}, "ground_state": {"method": "r²SCAN", "program": "dft", "energy_above_hull_meV_per_atom": 64, "magnetic_order": "ferromagnetic"}, "notes_on_the_results": {"notes": ["The plasma frequency is 2.56 eV along a, 2.55 along b and 2.52 along c, with a root mean square of 2.55.", "The resistivity times λ is 22.1 × 10⁻¹⁶ Ω m² along b, 25.0 along a and 29.4 along c, with a harmonic mean of 25.2.", "The mean plasma frequency is 2.17 eV for the majority spin and 1.33 eV for the minority spin, which add in squares. In these sums the two spins have 0.20 and 0.17 states per eV and atom, with root-mean-square velocities of 3.55 and 2.36 × 10⁵ m/s. With one relaxation time, the current's spin polarisation is 46%, in favour of the majority spin."]}, "run_times": {"this_property": ["r²SCAN single point with band energies, 3 runs (12 atoms, 512 k-points, spin-polarised): from 20 s (bands at 90 k-points) to 65 s (bands at 216 k-points) on 16 vCPUs, summing to 2.0 min.", "BoltzTraP2, band interpolation and Boltzmann transport, 2 runs (12 atoms, 12 bands): 4 s (90 irreducible k-points) and 5 s (216 irreducible k-points) on 4 vCPUs (AMD EPYC).", "Together these used 32 vCPU-minutes."]}}